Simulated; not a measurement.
{"formula": "Ca3LaCr2Ti2O12", "space_group": "P1", "property": "magnetic ground state among collinear orders", "method": {"name": "r²SCAN+U (U = 1 eV on Cr and 1.4 eV on Ti)", "program": "dft", "known_error": "On oxides and halides with a U in our tests, it told rightly whether a magnet has a net moment or is an antiferromagnet in 158 of 184, missed measured ordered moments by 0.3 μB on average, and gave an order to 10 of 11 that really have none. Its competing phases and elements may have used one too. Put on one zero, their energies agreed within 0.13 meV per atom in nine of ten, but about one magnetic run in fifty ended in another state."}, "notes": ["The moments are spins alone, and a site's is that within a sphere whose radius is about 0.4 of its atom's shortest bond.", "A label such as Cr1 counts that element's sites, in the structure's order.", "In our tests on oxides, the gap in r²SCAN with a U missed measured ones by 0.5 eV on average, and was about as often too wide as too narrow."], "caution": "Some of these results are doubtful; see the notes after them.", "values": {"magnetic_order": "antiferromagnetic", "kind_of_order_is_decided_in_this_method": true, "net_moment_μB_per_formula_unit": 0.0, "site_moments_μB": {"Cr1": [1.81, -1.81], "Cr2": [2.25, -2.25], "O3": [0.04, -0.04], "O12": [0.03, -0.03]}, "list_of_orders": [{"order": "the ground state's order (spins opposed in none of the Cr1–Cr2 pairs at 5.34 Å, 2/3 at 5.38 Å, all of the Cr1–Cr1 pairs at 5.40 Å, none of the Cr1–Cr2 pairs at 5.41 Å, none at 5.43 Å and all at 5.45 Å)", "energy_meV_per_magnetic_atom": -11.2}, {"order": "parallel spins", "energy_meV_per_magnetic_atom": 0}, {"order": "spins opposed in none of the Cr1–Cr2 pairs at 5.34 Å, 2/3 at 5.38 Å, all of the Cr1–Cr1 pairs at 5.40 Å, all of the Cr1–Cr2 pairs at 5.41 Å, all at 5.43 Å and none at 5.45 Å", "energy_meV_per_magnetic_atom": 0.1}, {"order": "spins opposed in all of the Cr1–Cr2 pairs at 5.34 Å, 1/3 at 5.38 Å, all of the Cr1–Cr1 pairs at 5.40 Å, none of the Cr1–Cr2 pairs at 5.41 Å, all at 5.43 Å and half at 5.45 Å", "energy_meV_per_magnetic_atom": 8.1}]}, "structure": {"cell": {"a": 5.401, "b": 5.437, "c": 7.622, "alpha": 89.92, "beta": 89.95, "gamma": 89.36}, "sites": [["Ca", "1a", 0, 0, 0], ["Ca", "1a", 0.0176, 0.9307, 0.5034], ["Ca", "1a", 0.5019, 0.426, 0.5044], ["La", "1a", 0.514, 0.491, 0.001], ["Cr", "1a", 0.0101, 0.4631, 0.2561], ["Cr", "1a", 0.5082, 0.9653, 0.7498], ["Ti", "1a", 0.009, 0.4658, 0.7446], ["Ti", "1a", 0.5108, 0.9622, 0.259], ["O", "1a", 0.0683, 0.4437, 0.0066], ["O", "1a", 0.2221, 0.1826, 0.7113], ["O", "1a", 0.2219, 0.1883, 0.2934], ["O", "1a", 0.2947, 0.6746, 0.7179], ["O", "1a", 0.2978, 0.6783, 0.2889], ["O", "1a", 0.4354, 0.9631, 0.0044], ["O", "1a", 0.5826, 0.9745, 0.5009], ["O", "1a", 0.7251, 0.2516, 0.7807], ["O", "1a", 0.7268, 0.2468, 0.2205], ["O", "1a", 0.7977, 0.7449, 0.2105], ["O", "1a", 0.7951, 0.7487, 0.7941], ["O", "1a", 0.935, 0.4899, 0.4967]], "relaxed_in": "r²SCAN+U (U = 1 eV on Cr and 1.4 eV on Ti)", "starting_structure": "a calculated one from the Materials Project"}, "ground_state": {"method": "r²SCAN+U", "program": "dft", "energy_above_hull_meV_per_atom": 14}, "notes_on_the_results": {"notes": ["By their coarse meshes of k-points, the list's energies can be several meV off.", "Spins are parallel out to 5.34 Å, and opposed in 2/3 of the Cr1–Cr2 pairs at 5.38 Å and in all of the Cr1–Cr1 pairs at 5.40 Å. The spins form alternating (110) layers, 3.9 Å apart.", "This is the lowest state found from 22 collinear starts. The list's distances and energies, per Cr, are from rougher runs with fewer k-points, on the structure relaxed from parallel spins. With the full k-points, and relaxed only where that promised a gain, this state lies 11.2 meV per Cr below parallel spins. Relaxing this order promised next to no gain, so its structure is the one to which the parallel start relaxed. The list leaves out further states, from +2.8 up.", "The electrons with a U may settle in several states, and this is the lowest that a search found in this cell."]}}